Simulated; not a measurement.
{"formula": "Zr5Ge3", "space_group": "P6_3/mcm", "property": "relaxed structure and ground state", "method": {"name": "HSEsol", "program": "dft", "in_general": "The crystal is relaxed with density functional theory in a plane-wave PAW code, using HSEsol, a hybrid of PBEsol with a quarter of exact exchange at short range, with spin. DFT starts from a learned potential's guess (PET-MAD or PET-OMat) where that lies near the starting structure, and from the starting structure too where the guess goes far. A few collinear magnetic orders are tried wherever a moment survives, and the relaxation keeps the starting symmetry unless such an order lowers it. All this is at 0 K, for perfectly ordered crystals, without zero-point energy, spin–orbit coupling, a Hubbard U or long-range dispersion forces. Here r²SCAN relaxes each crystal first and searches its magnetic orders. HSEsol then relaxes it again on a coarser k-mesh, and its energy is corrected to the usual mesh by the change that r²SCAN shows between the two. In HSE06, where we tested it, that leaves an error of about 2 meV per atom in an insulator, and up to 20 in a metal. Where both functionals give a crystal no moments and a gap of over 0.15 eV, and r²SCAN shows that the coarser mesh displaces its structure, that is corrected in the same way.", "caveats": ["HSEsol keeps HSE06's screening length, which HSE06's authors chose partly by its agreement with 13 solids' measured band gaps."]}, "notes": ["HSEsol began from r²SCAN's result, and ran on a coarser k-mesh. Its energy is corrected to the usual mesh by the change that r²SCAN shows between the two, which in a metal leaves it uncertain by 5 to 20 meV per atom."], "structure": {"cell": {"a": 8.009, "c": 5.535}, "sites": [["Zr", "4d", "1/3", "2/3", 0], ["Zr", "6g", 0.2537, 0, 0.25], ["Ge", "6g", 0.612, 0, 0.25]], "relaxed_in": "HSEsol", "starting_structure": "a calculated one from the Materials Project", "before_relaxation": {"space_group": "P6_3/mcm", "cell": {"a": 8.077, "c": 5.62}, "sites": [["Zr", "4d", "1/3", "2/3", 0], ["Zr", "6g", 0.2541, 0, 0.25], ["Ge", "6g", 0.6119, 0, 0.25]]}}, "values": {"volume_Å3_per_atom": 19.22, "density_g_per_cm3": 7.28, "formation_energy_eV_per_atom": -0.953, "band_gap_eV": 0.0, "magnetic_order": "none"}, "notes_on_the_results": {"notes": ["Relaxed Zr₅Ge₃: space group P6_3/mcm, 16 atoms in the primitive cell, 19.22 Å³ per atom, 7.28 g/cm³", "Neighbours: Zr1 has 8 Zr (2 at 2.77 and 6 at 3.34 Å) and 6 Ge at 2.84 Å. Zr2 has 5 Ge (2 at 2.73, 1 at 2.87 and 2 at 2.97 Å) and 10 Zr (4 at 3.34, 4 at 3.43 and 2 at 3.52 Å). Ge has 9 Zr at 2.73 to 2.97 Å. The shortest Ge–Ge distance is 3.30 Å.", "Formation energy: −0.953 eV per atom, from ω-Zr (space group P6/mmm; HSEsol puts this form 12 meV per atom lower than hcp Zr) and Ge (space group Fd-3m).", "Magnetism: no moments. No lower state with moments came from a search in r²SCAN.", "r²SCAN had relaxed the crystal to 19.86 Å³ per atom.", "Band gap (HSEsol): none, so it is a metal."]}, "run_times": {"this_calculation": ["r²SCAN single point, 7 runs (16 atoms): from 6 s (45 k-points) to 68 s (324 k-points) on 4 vCPUs, summing to 2.8 min.", "r²SCAN relaxation, 2 runs (16 atoms): 28 s (175 k-points, 5 steps) and 57 s (324 k-points, 3 steps) on 4 vCPUs (Intel Xeon).", "HSEsol relaxation (16 atoms, 45 k-points, 5 steps): 5.7 min on 16 vCPUs (AMD EPYC).", "Together these used 1.8 vCPU-hours."]}}